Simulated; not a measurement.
{"material": "amorphous Si₆₂Ca₂₃B₁₅ oxide", "family": "silicate glasses and oxynitrides", "design": {"base": "Si", "second": "Ca", "second_percent": 23, "third": "B", "third_percent": 15, "fourth": null, "fourth_percent": 0, "nitrogen": 0}, "nominal_atomic_percent": {"B": 5.57, "Ca": 8.53, "O": 62.89, "Si": 23.01}, "method": "One cell of this glass, which learned potentials quenched from the melt and DFT then relaxed. One cell's values scatter about the glass's. Springs kept the hot anions from pairing. So fast a quench leaves more disorder than a real glass has, and the composition may really crystallise or unmix. VASP then calculated the cells in r²SCAN+rVV10 at one k-point, without spin. A cell counts as relaxed if no force is over 0.15 eV/Å. A learned potential proposes how the ions follow a strain or a field, and directions in which it slides are pinned. That can leave one cell's modulus a fifth too high. The moduli are Voigt's averages, an upper bound. Neighbours are counted within 1.32 times the cation's usual distance to its three nearest anions, and their means are over the cations. The mean bond length averages each kind of bond's median. The formation energy is from the elements' crystals and molecules, whose runs had their own cutoff and k-meshes, with no correction. The electrons' responses are plain r²SCAN's. The spectrum is of independent electrons on a finer mesh, with the empty bands raised by HSE06's shift. Tauc's line is fitted where α is 30,000 to 200,000 per cm, and no gap is given where it ends well below the cells' lowest transitions. The index is at 633 nm, from ε∞ in a finite field, with that spectrum's dispersion.", "check_against_measurements": {"summary": "Against measurements on dense films and bulk glasses of oxides and oxynitrides, this method's mean error, and its root-mean-square error in a change, were: density 1% low and 5% (45 cases); Young's modulus 18% low and 21% (29 cases); index 1% high and 3% (34 cases); dielectric constant κ 3% low and 37% (76 cases); Tauc gap 13% low and 23% (31 cases, and 1 with no value). Over amorphous materials of all sorts, they were 1% high and 2% for 50 bond lengths, and 1% high and 13% for 53 coordination numbers. No formation energy or thermal conductivity was compared.", "properties": {"density": {"bar": "met", "least_change_taken_as_resolved": "12%"}, "Young's modulus": {"bar": "missed, with an error in a change of 21% (23% among films), against a bar of 11% and 64% for predicting no change", "least_change_taken_as_resolved": "26%"}, "refractive index": {"bar": "missed, with an error in a change of 4.1% among films, against a bar of 3.5% and 19% for predicting no change", "least_change_taken_as_resolved": "7%"}, "dielectric constant κ": {"bar": "missed, with an error in a change of 37% (45% among films), against a bar of 15% and 90% for predicting no change", "least_change_taken_as_resolved": "57%"}, "Tauc gap": {"bar": "missed, with an error in a change of 23%, against a bar of 9% and 39% for predicting no change", "least_change_taken_as_resolved": "26%"}, "mean bond length": {"bar": "missed, with an error in a change of 2.7% among films, against a bar of 2% and 22% for predicting no change", "least_change_taken_as_resolved": "4%"}, "mean coordination number": {"bar": "missed, with an error in a change of 13% (15% among films), against a bar of 10% and 69% for predicting no change", "least_change_taken_as_resolved": "17%"}}}, "atoms_in_the_cell": {"B": 6, "Ca": 8, "O": 63, "Si": 23}, "density_g_per_cm3": 2.342, "youngs_modulus_gpa": 56.337, "mean_coordination": 4.243, "mean_bond_length_angstrom": 1.82, "formation_energy_ev_per_atom": -2.985, "static_dielectric_constant": 5.246, "refractive_index": 1.521, "tauc_gap_ev": 6.792, "bulk_modulus_gpa": 38.549, "shear_modulus_gpa": 22.42, "electronic_dielectric_constant": 2.285, "hse06_gap_between_levels_at_gamma_ev": 6.013, "failures": [], "structure_from_the_learned_potential": {"cubic_cell_side_angstrom": 11.38, "positions_angstrom": {"B": [[6.488, 0.303, 7.262], [4.603, 6.66, 0.929], [8.115, 3.394, 6.821], [3.45, 8.562, 4.898], [10.527, 7.722, 5.145], [1.603, 1.367, 3.95]], "Ca": [[8.05, 8.13, 1.523], [2.573, 3.503, 6.301], [10.601, 9.955, 11.326], [9.34, 3.802, 9.714], [9.719, 10.853, 2.921], [5.676, 8.789, 10.452], [6.983, 4.725, 0.064], [10.557, 1.912, 6.099]], "O": [[5.009, 3.157, 5.918], [2.541, 7.709, 4.36], [0.596, 3.292, 7.072], [4.677, 8.103, 5.302], [9.189, 3.011, 7.492], [11.283, 7.656, 4.034], [9.855, 7.498, 8.452], [6.389, 0.741, 1.657], [1.813, 5.227, 3.478], [6.916, 1.258, 8.105], [2.563, 5.575, 5.973], [8.975, 8.32, 10.809], [10.333, 8.796, 1.857], [7.252, 2.834, 10.251], [3.169, 9.91, 5.047], [1.296, 2.709, 3.985], [0.302, 11.211, 1.659], [3.557, 1.073, 5.801], [10.067, 6.253, 2.124], [5.865, 6.785, 0.472], [1.216, 0.581, 5.052], [9.27, 7.175, 5.211], [7.312, 8.173, 8.781], [11.286, 9.76, 8.489], [2.356, 0.801, 2.999], [6.79, 0.186, 10.499], [6.564, 9.634, 0.852], [7.172, 8.399, 6.127], [3.926, 9.868, 9.905], [1.536, 11.14, 9.835], [6.786, 6.873, 4.187], [5.077, 1.696, 3.736], [9.407, 1.488, 4.115], [7.964, 3.25, 5.446], [2.852, 11.351, 0.595], [2.308, 9.574, 2.376], [4.039, 5.444, 1.219], [5.554, 5.761, 6.332], [1.766, 9.057, 11.291], [2.612, 3.326, 1.781], [3.67, 3.745, 10.73], [8.982, 9.74, 7.396], [1.141, 7.263, 1.721], [3.765, 7.768, 1.049], [7.288, 2.826, 2.954], [8.244, 9.076, 3.679], [4.493, 4.114, 8.222], [0.062, 3.17, 9.776], [11.031, 8.425, 6.223], [0.218, 1.043, 8.084], [2.027, 10.73, 7.213], [9.443, 4.094, 3.458], [0.099, 3.997, 1.899], [8.768, 11.07, 0.917], [8.234, 5.872, 9.875], [2.476, 2.534, 8.634], [6.137, 0.648, 5.97], [5.224, 3.108, 1.415], [9.04, 4.264, 0.765], [4.329, 5.857, 4.012], [7.052, 3.992, 7.494], [4.877, 1.786, 9.527], [6.418, 10.375, 7.66]], "Si": [[8.55, 2.844, 3.976], [1.872, 11.086, 1.878], [5.984, 2.059, 2.43], [2.677, 10.349, 10.694], [2.522, 11.172, 5.756], [11.064, 7.503, 2.426], [9.964, 4.613, 1.998], [10.302, 8.8, 7.618], [3.858, 3.879, 0.948], [5.37, 6.644, 4.974], [8.625, 7.378, 9.569], [0.942, 11.006, 8.368], [7.18, 11.095, 0.655], [5.035, 1.628, 5.335], [5.569, 4.294, 6.993], [0.786, 2.618, 8.519], [3.877, 3.021, 9.308], [7.458, 9.161, 7.49], [2.267, 8.346, 1.313], [6.507, 1.559, 9.678], [2.752, 6.078, 4.501], [1.436, 3.853, 2.746], [7.904, 7.958, 4.746]]}}, "structure_relaxed_by_dft": {"cubic_cell_side_angstrom": 11.307, "positions_angstrom": {"B": [[6.437, 0.266, 7.16], [4.589, 6.661, 0.939], [8.097, 3.36, 6.919], [3.456, 8.535, 4.813], [10.504, 7.625, 5.111], [1.543, 1.369, 3.939]], "Ca": [[7.997, 8.05, 1.535], [2.521, 3.487, 6.274], [10.537, 9.937, 11.213], [9.313, 3.731, 9.819], [9.697, 10.81, 2.886], [5.65, 8.78, 10.418], [6.877, 4.682, 0.077], [10.396, 1.954, 6.102]], "O": [[4.996, 3.145, 5.822], [2.538, 7.677, 4.288], [0.55, 3.296, 7.065], [4.7, 8.075, 5.168], [9.129, 2.972, 7.648], [11.244, 7.584, 3.987], [9.789, 7.399, 8.411], [6.408, 0.826, 1.606], [1.772, 5.213, 3.438], [6.882, 1.213, 8.009], [2.572, 5.554, 5.923], [8.908, 8.282, 10.749], [10.303, 8.776, 1.819], [7.17, 2.792, 10.189], [3.165, 9.874, 4.994], [1.239, 2.713, 3.977], [0.302, 11.225, 1.582], [3.485, 1.101, 5.77], [9.98, 6.233, 2.073], [5.872, 6.77, 0.532], [1.148, 0.568, 5.029], [9.261, 7.044, 5.189], [7.25, 8.086, 8.741], [11.204, 9.672, 8.476], [2.32, 0.822, 3.0], [6.752, 0.134, 10.398], [6.545, 9.6, 0.911], [7.143, 8.217, 6.091], [3.943, 9.888, 9.8], [1.523, 11.123, 9.779], [6.792, 6.774, 4.086], [4.965, 1.654, 3.659], [9.363, 1.479, 4.05], [8.074, 3.169, 5.533], [2.886, 0.015, 0.594], [2.243, 9.547, 2.357], [3.968, 5.451, 1.137], [5.527, 5.736, 6.254], [1.792, 9.034, 11.188], [2.582, 3.309, 1.77], [3.643, 3.686, 10.639], [8.923, 9.632, 7.325], [1.15, 7.205, 1.661], [3.778, 7.785, 1.069], [7.176, 2.867, 3.078], [8.272, 8.987, 3.686], [4.422, 4.065, 8.125], [0.09, 3.077, 9.809], [11.0, 8.338, 6.195], [0.162, 1.022, 8.022], [2.001, 10.639, 7.175], [9.384, 4.113, 3.498], [0.063, 3.968, 1.865], [8.755, 11.053, 0.879], [8.175, 5.804, 9.873], [2.436, 2.465, 8.559], [6.074, 0.624, 5.873], [5.2, 3.161, 1.42], [8.9, 4.184, 0.834], [4.307, 5.807, 3.927], [6.986, 3.975, 7.476], [4.833, 1.719, 9.412], [6.359, 10.261, 7.542]], "Si": [[8.509, 2.842, 3.999], [1.861, 11.067, 1.845], [5.934, 2.087, 2.425], [2.693, 10.338, 10.607], [2.476, 11.102, 5.719], [11.009, 7.468, 2.381], [9.865, 4.592, 2.015], [10.247, 8.7, 7.582], [3.813, 3.876, 0.924], [5.367, 6.596, 4.877], [8.564, 7.304, 9.533], [0.915, 10.932, 8.324], [7.166, 11.049, 0.646], [4.966, 1.611, 5.26], [5.524, 4.273, 6.919], [0.749, 2.579, 8.493], [3.836, 2.959, 9.216], [7.398, 9.042, 7.425], [2.256, 8.322, 1.292], [6.463, 1.512, 9.58], [2.738, 6.051, 4.445], [1.395, 3.834, 2.724], [7.907, 7.833, 4.71]]}}, "run_times": ["melt and quench on the learned potential PET-MAD-S 1.6 (with VASP's single points, to correct its pressure), 6 runs (97 to 102 atoms): 5,453 to 6,010 s each on 4 vCPUs (AMD EPYC).", "r²SCAN+rVV10 relaxation in VASP, 6 runs (97 to 102 atoms): 386 to 995 s each on 16 vCPUs (AMD EPYC, Intel Xeon).", "r²SCAN response to a field in VASP, 4 runs (97 to 102 atoms): 1,409 to 2,123 s each on 16 vCPUs (AMD EPYC).", "r²SCAN+rVV10 force constants in VASP, 4 runs (97 to 102 atoms): 502 to 795 s each on 16 vCPUs (AMD EPYC).", "r²SCAN+rVV10 elastic constants in VASP, 6 runs (97 to 102 atoms): 858 to 1,395 s each on 16 vCPUs (AMD EPYC).", "HSE06 levels in VASP, 4 runs (97 to 102 atoms): 148 to 246 s each on 16 vCPUs (AMD EPYC, Intel Xeon).", "r²SCAN optical spectrum in VASP, 4 runs (97 to 102 atoms): 512 to 1,182 s each on 16 vCPUs (AMD EPYC, Intel Xeon).", "r²SCAN response to a field in VASP (again, by damped steps, as the Born charges had missed their sum rule) (100 atoms): 2,422 s on 16 vCPUs (AMD EPYC)."]}